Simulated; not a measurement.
{"formula": "Pd5AlGe", "space_group": "P4/mmm", "property": "surface energy and work function", "of": {"face": "(1 1 2)", "termination": "2 Pd, with PdAlGe at 0.12 Å beneath it as cut"}, "method": {"name": "r²SCAN on a slab", "program": "dft", "known_error": "In our r²SCAN tests, work functions were 0.2 eV too low on average and up to 0.7 (37 faces of 16 crystals), and five elements' mean surface energies within 21% of measurement; compounds' are untested."}, "notes": ["The surface stress is rough: in our test on one face of a metal, it went from 0.8 to 1.9 N/m with the mesh and the thickness.", "The cut breaks 20.2 Pd–Pd (2.73 to 3.03 Å), 12.1 Pd–Al (2.73 to 2.81 Å) and 8.1 Pd–Ge (2.50 Å) bonds per nm², for the two new faces together.", "The slab is bare and stoichiometric. A learned potential (PET-OMat) chose its cut and starting positions, from which r²SCAN relaxed it. A reconstruction may have been missed, and no other thickness was tried."], "values": {"surface_energy_J_per_m2": 1.44, "work_function_eV": 4.77, "tensile_surface_stress_averaged_over_directions_N_per_m": 1.3, "outer_atoms_move_out_from_slab_middle_A": {"Pd": -0.08}}, "structure": {"cell": {"a": 3.968, "c": 6.791}, "sites": [["Pd", "1a", 0, 0, 0], ["Pd", "4i", 0, 0.5, 0.2769], ["Al", "1c", 0.5, 0.5, 0], ["Ge", "1b", 0, 0, 0.5]], "relaxed_in": "r²SCAN", "starting_structure": "a calculated one from the Alexandria database", "slab": {"atoms": 35, "thickness_A": 10.8, "surface_cell": {"a": 5.61, "b": 8.81, "gamma": 90.0}}}, "ground_state": {"method": "r²SCAN", "program": "dft", "energy_above_hull_meV_per_atom": 17, "magnetic_order": "none"}, "run_times": {"this_property": ["The learned potential PET-OMat, first guess at the structure, which DFT may not use (7 atoms): 8 s on 4 vCPUs (AMD EPYC).", "The learned potential PET-OMat, screening and relaxations of candidate slabs, 3 runs (at most 112 atoms): from 40 s (1 face) to 5.3 min (13 faces) on 16 vCPUs (AMD EPYC), summing to 7.0 min.", "r²SCAN relaxation in a fixed cell, 5 runs (cell with vacuum): from 17 s (14 atoms, 100 k-points, 5 steps) to 1.7 min (56 atoms, 30 k-points, 4 steps) on 16 vCPUs (Intel Xeon), summing to 4.2 min.", "r²SCAN single point, 6 runs: from 25 s (28 atoms, 100 k-points, cell with vacuum) to 2.7 min (56 atoms, 56 k-points, cell with vacuum) on 16 vCPUs (Intel Xeon), summing to 6.5 min.", "r²SCAN single point, 4 runs: from 23 s (7 atoms, 1,960 k-points) to 55 s (7 atoms, 2,100 k-points) on 4 vCPUs (Intel Xeon), summing to 2.6 min.", "Together these used 4.9 vCPU-hours.", "These runs were for 5 cuts of its faces together."]}}